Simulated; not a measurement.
{"formula": "BaCaPd10", "space_group": "Pmmm", "property": "relaxed structure and formation energy", "method": {"name": "r²SCAN", "program": "dft", "known_error": "On alloys and other crystals with few anions or none in our tests, it missed measured formation enthalpies by 0.05 eV per atom and volumes by 1.5% on average. Its competing phases and elements may have used any of our builds. Put on one zero, their energies agreed within 0.13 meV per atom in nine of ten, but about one magnetic run in fifty ended in another state."}, "notes": ["A learned potential took the relaxation's first steps, and DFT finished it. No distortion of lower symmetry was looked for, except any that an order of spins or orbitals brings, so the crystal may be unstable against one.", "The hull is built from a list of measured and predicted phases of these elements, in the same method. Most of those were relaxed by a learned potential and then loosely by DFT, which in a few left the potential's cell as it was.", "In our tests the cohesive energies of 22 transition metals missed by 0.4 eV per atom on average, and a compound carries its elements' errors in proportion.", "The states at the Fermi level are averaged over about 0.1 eV.", "A label such as Pd1 counts that element's sites, in the structure's order.", "The formation energy is relative to bcc Ba, fcc Ca and fcc Pd (ferromagnetic in r²SCAN, unlike the real metal; the moments lower that metal by about 10 meV per Pd atom).", "Our list of phases has no other structure of this formula, so none was compared."], "values": {"formation_energy_eV_per_atom": -0.364, "energy_above_hull_meV_per_atom": 8, "cohesive_energy_eV_per_atom": 4.12, "band_gap_eV": 0.0, "states_at_fermi_level_per_eV_per_atom": 0.9, "unenhanced_sommerfeld_coefficient_mJ_per_K2_per_mol_of_atoms": 2.12, "density_g_per_cm3": 9.23, "volume_Å3_per_atom": 18.61, "magnetic_order": "none", "dimensions_of_bonding": 3, "is_polar": false, "nearest_neighbours_Å": {"Pd–Pd": 2.66, "Ca–Pd": 3.02, "Ba–Pd": 3.17}, "neighbours": {"Ba": "18 Pd at 3.17 to 3.53 Å", "Ca": "18 Pd at 3.02 to 3.48 Å", "Pd1": "8 Pd at 2.66 Å and 4 Ca at 3.48 Å [distorted icosahedron]", "Pd2": "8 Pd (4 at 2.75 and 4 at 2.77 Å) and 4 Ba at 3.48 Å [icosahedron]", "Pd3": "9 Pd at 2.66 to 3.10 Å, 2 Ca at 3.08 Å and 1 Ba at 3.20 Å", "Pd4": "9 Pd (6 at 2.68 to 2.77 and 3 at 3.10 to 3.34 Å), 1 Ca at 3.02 Å and 2 Ba at 3.17 Å", "Pd5": "8 Pd at 2.66 to 2.75 Å, 2 Ca at 3.45 Å and 2 Ba at 3.53 Å [icosahedron]"}, "lowest_mixture_of_other_formulas": [{"formula": "BaCa2Pd9", "space_group": "R-3m", "share_of_atoms": 0.5, "formation_energy_eV_per_atom": -0.563, "structure_is_from": "Alexandria"}, {"formula": "BaPd5", "space_group": "P6/mmm", "share_of_atoms": 0.25, "formation_energy_eV_per_atom": -0.363, "structure_is_from": "the Materials Project"}, {"formula": "Pd", "share_of_atoms": 0.25}], "energy_above_that_mixture_meV_per_atom": 8}, "structure": {"cell": {"a": 4.41, "b": 5.397, "c": 9.383}, "sites": [["Ba", "1a", 0, 0, 0], ["Ca", "1g", 0, 0.5, 0.5], ["Pd", "1d", 0.5, 0, 0.5], ["Pd", "1f", 0.5, 0.5, 0], ["Pd", "2q", 0, 0, 0.3414], ["Pd", "2r", 0, 0.5, 0.1779], ["Pd", "4v", 0.5, 0.2521, 0.2561]], "relaxed_in": "r²SCAN", "before_relaxation": {"source": "a calculated one from the Alexandria database", "space_group": "Pmmm", "cell": {"a": 4.461, "b": 5.45, "c": 9.468}, "sites": [["Ba", "1a", 0, 0, 0], ["Ca", "1g", 0, 0.5, 0.5], ["Pd", "1d", 0.5, 0, 0.5], ["Pd", "1f", 0.5, 0.5, 0], ["Pd", "2q", 0, 0, 0.3421], ["Pd", "2r", 0, 0.5, 0.1783], ["Pd", "4v", 0.5, 0.2521, 0.2561]]}}, "notes_on_the_results": {"notes": ["The relaxed crystal is itself among the listed phases, one from Alexandria.", "No lower state came from starting with parallel or opposed spins."]}, "run_times": {"relaxation_and_ground_state": ["The learned potential PET-MAD, first guess at the structure, which DFT may not use (12 atoms): 15 s on 4 vCPUs (AMD EPYC).", "r²SCAN single point, 13 runs (12 atoms): from 12 s (144 k-points, light settings) to 39 s (144 k-points, spin-polarised, light settings) on 4 vCPUs, summing to 6.4 min.", "r²SCAN single point (12 atoms, 144 k-points, spin-polarised, light settings): 16 s on 16 vCPUs (AMD EPYC).", "r²SCAN relaxation, 2 runs (12 atoms): 15 s (180 k-points, 5 steps) and 18 s (392 k-points, 4 steps) on 16 vCPUs (AMD EPYC).", "r²SCAN single point with band energies (12 atoms, 210 k-points, bands at 195 k-points): 18 s on 16 vCPUs (AMD EPYC).", "Together these used 45 vCPU-minutes."]}}